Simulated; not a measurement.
{"material": "amorphous Al₀.₇Ta₀.₃O₁.₈ on GaN", "family": "amorphous insulators on GaN and silicon carbide", "design": {"channel": "GaN", "host": "Al", "guest": "Ta", "share": 0.3, "nitrogen": 0}, "what": "one cell of amorphous Al₀.₇Ta₀.₃O₁.₈", "formula": "Al28Ta12O72", "method": "Quenched from the melt with the learned potential PET-MAD, which also gave the vibrations, and relaxed with its cell in r²SCAN (our DFT code). The gap with vibrations is from one snapshot, so its difference from the gap at rest is noisy. A gap is at Γ. It passes over one filled level for every 20 anions, and up to as many empty ones that are spread over fewer than ten atoms. The number of empty levels that are passed over is 2 in r²SCAN, 2 in HSE06, and in dielectric-dependent PBE0 2 at rest and 0 in the snapshot. So those four gaps may not all end on the same level. With no empty level passed over in each, and the same filled ones, the gaps would be 4.27, 5.47, 6.88 and 6.61 eV. Our DFT code is version 0.2.0, and VASP is version 6.6.1, in our patched build r10. PET-MAD gives forces in two ways, as the gradient of its energy and by a quicker direct prediction, which needn't agree with it. This cell was quenched with the gradient, and the glasses in the method's own check against measurements with the direct forces. The optical permittivity is from r²SCAN in VASP.", "check_against_measurements": {"summary": "Barriers for holes were compared with 18 photoemission values from three groups, mostly of simple oxides on GaN. A change of insulator within one group's values was 0.63 eV off, against 1.03 eV for predicting no change, but among the metal oxides alone it was hardly better than predicting no change. Barriers for electrons failed the same check (1.6 eV off, no better than no change), and oxynitrides, the interface's own dipole and the other properties are unchecked.", "properties": {"barrier for holes": {"bar": "missed, with an error in a change of 0.63 eV, where 0.5 was allowed and predicting no change gives 1.03", "least_change_taken_as_resolved": "0.65 eV"}}, "failed": {"barrier for electrons": "an error in a change of 1.63 eV, against a bar of 0.50 and 1.60 for predicting no change"}}, "known_limit": "Against 12 measured cases on GaN and SiC, ten of this method's conduction edges were within about 0.8 eV, as often high as low. MgO's was about 3 eV too low, and that of an oxide of Al and Ti 1.5 eV too high. So a change in the barrier for electrons between insulators was no better than predicting none.", "caveats": ["By our own rule, a cell is partly crystallised if its cations' strongest Bragg peak is over half a perfect crystal's. Glassy ones have 0.15 to 0.4 of it, and some lie between.", "The hybrid's gaps of these glasses can miss those of real films by about 2 eV either way. Silica's is 9.9 eV against a measured 8.9 (Afanas'ev and Stesmans, 2000), and MgO's barriers on GaN are 2.3 eV for holes and 0.1 for electrons, against a measured 1.2 and 2.8 (Supardan and colleagues, 2019)."], "quench_ps": 13.8, "partly_crystallised": false, "density_g_cm3": 4.902, "optical_permittivity_zz": 3.187, "gap_ev": {"r2scan": 4.478, "hse06": 5.632, "dielectric_dependent_pbe0": 7.032, "dielectric_dependent_pbe0_with_vibrations": 6.614}, "cations": {"Al": {"anions_around": 4.464, "median_bond_angstrom": 1.802}, "Ta": {"anions_around": 5.833, "median_bond_angstrom": 1.947}}, "largest_force_left_ev_angstrom": 0.046, "structure_from_learned_potential": {"lattice_angstrom": [[11.181, 0.0, 0.0], [0.0, 11.181, 0.0], [0.0, 0.0, 11.181]], "sites_fractional": [["Al", 0.4433, 0.9538, 0.7055], ["O", 0.8939, 0.0895, 0.1012], ["Ta", 0.649, 0.5525, 0.0254], ["O", 0.061, 0.9968, 0.3596], ["Ta", 0.6603, 0.4745, 0.4558], ["Al", 0.4316, 0.5123, 0.1875], ["Al", 0.4096, 0.499, 0.9319], ["O", 0.4871, 0.6021, 0.6808], ["O", 0.6699, 0.2783, 0.7067], ["O", 0.0434, 0.8993, 0.1379], ["O", 0.8457, 0.869, 0.0256], ["Al", 0.6801, 0.981, 0.7741], ["Ta", 0.1426, 0.9799, 0.6536], ["O", 0.7208, 0.6782, 0.7715], ["O", 0.8855, 0.2492, 0.6648], ["O", 0.1098, 0.3631, 0.5634], ["O", 0.4381, 0.9984, 0.5541], ["Ta", 0.7979, 0.3518, 0.8029], ["O", 0.403, 0.2567, 0.6579], ["Al", 0.7994, 0.2423, 0.3029], ["O", 0.3057, 0.2018, 0.8875], ["O", 0.1907, 0.7231, 0.1888], ["Al", 0.197, 0.6512, 0.0463], ["Al", 0.8343, 0.6075, 0.6905], ["O", 0.1374, 0.0214, 0.9417], ["O", 0.9069, 0.7073, 0.5781], ["O", 0.521, 0.0739, 0.7709], ["O", 0.9954, 0.7846, 0.3219], ["O", 0.1858, 0.0634, 0.1838], ["O", 0.1059, 0.6, 0.4409], ["Al", 0.1733, 0.2546, 0.4626], ["Ta", 0.4601, 0.2185, 0.8398], ["O", 0.2317, 0.9548, 0.5242], ["O", 0.8105, 0.8859, 0.7742], ["O", 0.0743, 0.2126, 0.0312], ["Al", 0.2521, 0.9191, 0.915], ["Al", 0.9629, 0.6769, 0.4297], ["O", 0.6769, 0.2252, 0.2059], ["Ta", 0.6029, 0.7531, 0.2816], ["O", 0.9336, 0.6564, 0.1259], ["O", 0.9058, 0.3158, 0.2093], ["O", 0.5184, 0.8351, 0.4005], ["Al", 0.2836, 0.1719, 0.2598], ["Al", 0.0617, 0.0503, 0.0799], ["O", 0.7561, 0.3376, 0.4215], ["O", 0.8957, 0.4758, 0.754], ["Al", 0.2111, 0.4003, 0.2249], ["Al", 0.4357, 0.1609, 0.5317], ["Al", 0.5672, 0.693, 0.7796], ["Ta", 0.4203, 0.4512, 0.6642], ["O", 0.3163, 0.1895, 0.4295], ["Al", 0.1439, 0.4723, 0.8268], ["O", 0.557, 0.6143, 0.1716], ["O", 0.7662, 0.4802, 0.1276], ["Ta", 0.9193, 0.5107, 0.1998], ["Al", 0.1479, 0.5182, 0.5691], ["Al", 0.372, 0.898, 0.4349], ["O", 0.0865, 0.4798, 0.176], ["Al", 0.767, 0.0072, 0.0375], ["O", 0.1136, 0.5797, 0.7088], ["O", 0.0955, 0.3256, 0.8103], ["O", 0.4432, 0.1338, 0.2203], ["O", 0.8408, 0.1334, 0.4192], ["O", 0.7174, 0.0558, 0.9024], ["O", 0.7238, 0.6911, 0.996], ["O", 0.8837, 0.5584, 0.3549], ["O", 0.5269, 0.2131, 0.9952], ["O", 0.5239, 0.4033, 0.2766], ["O", 0.514, 0.6199, 0.9134], ["O", 0.1548, 0.2814, 0.3119], ["O", 0.4853, 0.388, 0.8254], ["O", 0.3002, 0.4836, 0.8151], ["O", 0.9348, 0.7088, 0.8123], ["O", 0.6242, 0.9935, 0.117], ["Al", 0.2167, 0.648, 0.3296], ["O", 0.6312, 0.6216, 0.3852], ["O", 0.3234, 0.5548, 0.0594], ["Ta", 0.7288, 0.1909, 0.5686], ["Ta", 0.1565, 0.8974, 0.2721], ["O", 0.478, 0.8126, 0.1749], ["O", 0.2595, 0.783, 0.3936], ["O", 0.6963, 0.4518, 0.8935], ["O", 0.9725, 0.9557, 0.5884], ["O", 0.7569, 0.8069, 0.249], ["O", 0.1133, 0.1255, 0.7427], ["O", 0.8616, 0.2858, 0.9379], ["O", 0.3335, 0.9596, 0.2904], ["O", 0.3021, 0.5207, 0.29], ["O", 0.09, 0.8319, 0.7242], ["O", 0.1043, 0.5756, 0.938], ["Al", 0.9066, 0.807, 0.1709], ["Al", 0.0438, 0.256, 0.6687], ["O", 0.7194, 0.0426, 0.631], ["O", 0.5838, 0.1863, 0.4889], ["O", 0.2995, 0.4936, 0.5615], ["O", 0.553, 0.8522, 0.7562], ["Al", 0.0937, 0.6985, 0.8241], ["O", 0.5031, 0.431, 0.0557], ["Al", 0.8119, 0.7743, 0.8933], ["Al", 0.9686, 0.0558, 0.4655], ["Ta", 0.4626, 0.9728, 0.1411], ["Al", 0.9276, 0.8312, 0.6832], ["O", 0.745, 0.5251, 0.5833], ["O", 0.2018, 0.7698, 0.9309], ["O", 0.077, 0.1502, 0.5336], ["O", 0.3269, 0.3076, 0.1695], ["Al", 0.1476, 0.1844, 0.8913], ["O", 0.3787, 0.9584, 0.9997], ["O", 0.293, 0.9447, 0.7596], ["Ta", 0.5254, 0.2766, 0.16], ["Al", 0.926, 0.2414, 0.0706], ["O", 0.5271, 0.4183, 0.5327]]}, "structure_after_r2scan": {"lattice_angstrom": [[11.039, -0.111, 0.094], [-0.111, 11.442, -0.097], [0.094, -0.097, 10.942]], "sites_fractional": [["Al", 0.4479, 0.9546, 0.7028], ["O", 0.8998, 0.09, 0.1062], ["Ta", 0.6433, 0.5561, 0.026], ["O", 0.0506, 0.9908, 0.3601], ["Ta", 0.6793, 0.4793, 0.4606], ["Al", 0.4271, 0.5051, 0.1887], ["Al", 0.406, 0.4966, 0.9273], ["O", 0.4852, 0.6046, 0.6742], ["O", 0.6641, 0.2712, 0.7196], ["O", 0.0458, 0.8965, 0.1359], ["O", 0.8444, 0.8709, 0.0301], ["Al", 0.6852, 0.9843, 0.775], ["Ta", 0.1425, 0.9791, 0.659], ["O", 0.7188, 0.6779, 0.7771], ["O", 0.8835, 0.2555, 0.6672], ["O", 0.1096, 0.3638, 0.5629], ["O", 0.4367, 0.0, 0.5495], ["Ta", 0.8016, 0.3537, 0.8089], ["O", 0.4031, 0.2562, 0.6506], ["Al", 0.7984, 0.2408, 0.3048], ["O", 0.3169, 0.2019, 0.8838], ["O", 0.1919, 0.723, 0.1869], ["Al", 0.1993, 0.651, 0.0425], ["Al", 0.8421, 0.6072, 0.7059], ["O", 0.1411, 0.0199, 0.9379], ["O", 0.9057, 0.7061, 0.5817], ["O", 0.5273, 0.0721, 0.7693], ["O", 0.9958, 0.7794, 0.3235], ["O", 0.1876, 0.0609, 0.1882], ["O", 0.1016, 0.596, 0.4374], ["Al", 0.1682, 0.2563, 0.4572], ["Ta", 0.4728, 0.2243, 0.8267], ["O", 0.2266, 0.9625, 0.5202], ["O", 0.8078, 0.883, 0.7763], ["O", 0.0821, 0.2089, 0.0333], ["Al", 0.254, 0.9165, 0.9153], ["Al", 0.9603, 0.6733, 0.4314], ["O", 0.6751, 0.2264, 0.207], ["Ta", 0.6023, 0.7483, 0.288], ["O", 0.9278, 0.6551, 0.1296], ["O", 0.9038, 0.3177, 0.2107], ["O", 0.5105, 0.822, 0.4104], ["Al", 0.2791, 0.1814, 0.2499], ["Al", 0.065, 0.0482, 0.0811], ["O", 0.7596, 0.3346, 0.4277], ["O", 0.906, 0.4774, 0.7675], ["Al", 0.2045, 0.4025, 0.2172], ["Al", 0.4298, 0.1583, 0.5241], ["Al", 0.5639, 0.6954, 0.7771], ["Ta", 0.4216, 0.4544, 0.6568], ["O", 0.3109, 0.1897, 0.4217], ["Al", 0.1361, 0.4734, 0.8231], ["O", 0.5494, 0.6119, 0.1799], ["O", 0.7581, 0.48, 0.1296], ["Ta", 0.9126, 0.5103, 0.1979], ["Al", 0.149, 0.5155, 0.5629], ["Al", 0.3685, 0.8938, 0.4366], ["O", 0.0801, 0.4779, 0.1682], ["Al", 0.7706, 0.0086, 0.0421], ["O", 0.1143, 0.5816, 0.7038], ["O", 0.098, 0.3245, 0.8125], ["O", 0.4365, 0.1375, 0.209], ["O", 0.8372, 0.133, 0.4186], ["O", 0.7279, 0.0583, 0.9044], ["O", 0.7186, 0.6956, 0.0067], ["O", 0.8739, 0.5541, 0.3607], ["O", 0.5429, 0.2266, 0.9829], ["O", 0.519, 0.4003, 0.2738], ["O", 0.5107, 0.6195, 0.9124], ["O", 0.15, 0.2842, 0.305], ["O", 0.4849, 0.3945, 0.8171], ["O", 0.2958, 0.4825, 0.8087], ["O", 0.9332, 0.7095, 0.8176], ["O", 0.628, 0.0027, 0.1245], ["Al", 0.2144, 0.6494, 0.3274], ["O", 0.6378, 0.6211, 0.3944], ["O", 0.3179, 0.55, 0.0573], ["Ta", 0.7259, 0.192, 0.5708], ["Ta", 0.1537, 0.8956, 0.2751], ["O", 0.4941, 0.8146, 0.171], ["O", 0.2508, 0.783, 0.3989], ["O", 0.6978, 0.4567, 0.8935], ["O", 0.9715, 0.9571, 0.5939], ["O", 0.7572, 0.8081, 0.2584], ["O", 0.1166, 0.1283, 0.7397], ["O", 0.8633, 0.2906, 0.9454], ["O", 0.339, 0.9495, 0.288], ["O", 0.2949, 0.5207, 0.2891], ["O", 0.0893, 0.8307, 0.7241], ["O", 0.1012, 0.579, 0.9357], ["Al", 0.905, 0.8048, 0.1736], ["Al", 0.0445, 0.2555, 0.6689], ["O", 0.7267, 0.045, 0.6294], ["O", 0.5825, 0.1818, 0.4872], ["O", 0.3021, 0.4918, 0.5496], ["O", 0.5519, 0.8518, 0.7541], ["Al", 0.0947, 0.6983, 0.8219], ["O", 0.5003, 0.4339, 0.0517], ["Al", 0.8063, 0.7757, 0.8981], ["Al", 0.9619, 0.0552, 0.4694], ["Ta", 0.4644, 0.9708, 0.1442], ["Al", 0.9266, 0.8307, 0.6833], ["O", 0.7574, 0.5173, 0.599], ["O", 0.206, 0.7686, 0.9278], ["O", 0.0684, 0.1564, 0.529], ["O", 0.3238, 0.3129, 0.1607], ["Al", 0.1572, 0.1861, 0.8896], ["O", 0.3823, 0.9538, 0.9997], ["O", 0.2951, 0.9428, 0.7572], ["Ta", 0.5266, 0.2778, 0.1545], ["Al", 0.9323, 0.2395, 0.0734], ["O", 0.5412, 0.4176, 0.5328]]}, "run_times": ["r²SCAN and HSE06 on the channel's crystal in our DFT code (4 atoms): 11 s on 16 vCPUs (Intel Xeon).", "melt and quench of the insulator on the channel with PET-MAD, 10 runs (289 atoms): 720 to 1,688 s each on 16 vCPUs (AMD EPYC, Intel Xeon).", "r²SCAN relaxation of the stack in our DFT code, 10 runs (379 atoms): 298 to 665 s each on 16 vCPUs (AMD EPYC, Intel Xeon).", "melt, quench and vibrations of the glass with PET-MAD, on its energy's gradient, 6 runs (112 atoms): 3,404 to 3,529 s each on 4 vCPUs (AMD EPYC).", "r²SCAN relaxation of the glass in our DFT code, 6 runs (112 atoms): 133 to 341 s each on 16 vCPUs (AMD EPYC, Intel Xeon).", "levels of the glass in our DFT code, once with HSE06 and twice with dielectric-dependent PBE0, 6 runs (112 atoms): 190 to 817 s each on 16 vCPUs (AMD EPYC, Intel Xeon)."]}